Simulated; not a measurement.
{"film": "amorphous In–Ga oxide (In:Ga = 1:2)", "defect": "one H in an oxygen vacancy", "method": "Plane-wave PAW DFT in VASP 6.6.1, with the potentials In_d, Ga_d_GW, Zn, O and H, at 450 eV, in a periodic amorphous cell of about 72 metal atoms, made self-consistent at the one k-point (¼, ¼, ¼). Each run begins with a rough one in PBEsol, which in a charged cell gives a BRMIX warning, as it starts from neutral atoms. Every run is a single point at a structure that r²SCAN relaxed in our DFT code, in a cell that a learned potential had quenched. A defect's structure is a minimum from a search about one site. It needn't be the lowest there, nor its charge the stable one. The cell has one defect for about 100 O, and a uniform background cancels any charge. Its O are matched to the perfect film's by the least movement, which also names any vacant site, and a distance from the defect is from the nearest of that site and its H. r²SCAN and LAK are meta-GGAs, and HSE06 is a screened hybrid. A hyperfine coupling, as ESR or ENDOR sees it, is between the cell's one unpaired electron and a nucleus, with the atoms at rest, scalar relativity and no spin–orbit coupling. It has an isotropic (Fermi contact) part and a dipolar one, and its principal values include both. The core's polarisation is included for O, and left out for the metals. The nuclear g-factors are 5.586 for ¹H, −0.758 for ¹⁷O, 1.231 for ¹¹⁵In, 1.344 for ⁶⁹Ga and 0.350 for ⁶⁷Zn, from PySCF's table. An atom's spin is that within its own sphere, so the atoms' spins add up to less than one, and H's small sphere holds only about 37% of a neutral H atom's. The spread is the share of the atoms over which the spin lies, by the participation ratio of their spins' sizes. The pattern's standard deviation is that in field of all the ESR lines together, resolved splittings included, from the couplings of all the cell's In, Ga and H, taken as those isotopes, over all directions, at a g of 2 and in a much greater field. It isn't one line's width, and where one nucleus gives most of it, ESR may see separate lines. In, Ga and Zn count as bonded to O within 2.65, 2.35 and 2.5 Å, and to H within 2.45, 2.2 and 2.25, and H to O within 1.3.", "film's_making": "The film is modelled by 8 cubic, periodic and stoichiometric cells of 180 atoms, with no surface and no hydrogen of their own. A learned potential cooled each from a melt, at 10 K/ps from 1,900 to 700 K, at no pressure. r²SCAN relaxed the cells to zero pressure, though a cube keeps a shear stress of about 1 GPa, and aged them: it put a vacancy (neutral, and +2) or a proton at each O, or a hydride beside each metal atom, relaxed, undid that and relaxed again, and kept any form that was over 0.04 eV lower with no O–O or metal–metal bond. A wider search can still find lower ones. A sputtered or ALD film isn't made so, and its structure may differ.", "known_errors": "Such a form is almost never the stable one, and many sites have none. Of about 2,100, 99% lay over the mean of the two neighbouring charges in HSE06, and a neutral H atom by 1.7 to 3.2 eV. In eight small radicals in r²SCAN, each element's largest principal values were on average within 3% of those of PySCF with all electrons. In another, whose spin lies in a p orbital of O, r²SCAN's isotropic part there was 50% too large, and HSE06's 4%. At a Zn with spin in its d shell, the core's term that is left out can exceed the isotropic coupling. In six defects' cells in r²SCAN, four k-points moved the largest isotropic coupling by at most 3%, though in three the gap closed, so a larger cell, which wasn't tried, might not hold the electron so. LAK's and HSE06's values are at r²SCAN's structure, and would differ at their own. No second code has repeated a film.", "lab_check": "Against the largest principal values at ten nuclei, of interstitial Zn in ZnSe, H in CaF₂, muonium in MgO and the radicals ZnH, GaO and InO, HSE06's median miss was 5%, with eight within 30%, which passes our bars of 15% and three quarters. r²SCAN's was 5%, and LAK's 6%. But the only Ga and In among them, in GaO and InO, were 46 and 68% too small in HSE06, 30 and 44% in r²SCAN, and 10 and 12% in LAK. We found no measured coupling of a vacancy, or in a film.", "series": "Hyperfine couplings: single H atoms in oxygen vacancies in amorphous In–Ga oxide (In:Ga = 1:2)", "cell": {"name": "cell 5, site 80", "atoms_with_no_defect": "In24 Ga48 O108", "side_Å": 13.04, "film's_density_g/cm³": 5.82}, "charge": "0", "hydrogen_is": "H on metal", "metals_about_the_vacant_site_in_the_perfect_film": "In3Ga", "atoms_within_4_Å_of_the_defect_or_described_below,_by_their_numbers_in_this_cell,_xyz_in_Å": "the vacant site: 0.14 0.49 -0.27; H 179: 0.00 0.00 0.00; Ga 41: 1.24 0.27 1.08; In 9: -1.35 -1.30 -0.80; In 20: 1.18 0.56 -2.24; O 147: 2.43 0.21 -0.49; O 152: -0.19 1.45 2.00; O 136: -2.46 0.55 -0.63; O 167: 0.30 -1.49 -2.18; O 156: 1.61 2.51 -1.33; In 17: -1.88 2.12 0.69; O 122: -0.55 -2.73 0.53; O 134: 1.78 -1.38 1.74; Ga 61: 0.18 3.42 -0.72; O 81: -0.60 1.48 -3.06; O 158: 2.33 1.70 1.87; O 90: -3.12 -1.81 0.35; In 16: -2.62 1.06 -2.67; Ga 39: 0.85 -3.13 1.82; Ga 70: 1.03 3.03 2.38; O 135: -2.28 -0.98 2.84; O 159: -2.30 -1.15 -2.81; In 19: 3.57 2.12 -0.68; O 83: 0.40 4.16 0.94; In 5: -1.05 0.51 3.71; Ga 31: 1.79 -2.85 -2.10; In 2: 3.76 -1.29 0.11; Ga 24: -2.06 -2.70 2.08", "electrons": "one more than O²⁻, OH⁻, H⁻ and H₂ need", "spin's_spread": {"r²SCAN": 0.045, "LAK": 0.045, "HSE06": 0.041}, "atom_with_the_most_spin_in_its_sphere": {"r²SCAN": "In 17", "LAK": "In 17", "HSE06": "In 17"}, "nuclei,_which_are_any_H_and_the_atoms_with_the_most_spin_or_contact_density": [{"nucleus": "¹H of atom 179", "neighbours_(and_how_many_O_each_metal_has)": "Ga at 1.67 Å (4 O), In at 2.04 Å (5 O); nearest O at 2.48 and 2.49 Å", "spin_in_s,_p_and_d": {"r²SCAN": "0.007 0.000 0.000", "LAK": "0.006 0.000 0.000", "HSE06": "0.006 0.000 0.000"}, "isotropic_coupling_MHz": {"r²SCAN": 26.8, "LAK": 23.5, "HSE06": 22.8}, "principal_values_MHz": {"r²SCAN": [24.6, 25.1, 30.8], "LAK": [21.2, 21.7, 27.5], "HSE06": [20.3, 20.8, 27.3]}}, {"nucleus": "¹¹⁵In of atom 17", "neighbours": "O at 2.07, 2.11, 2.13 and 2.24 Å; nearest metal Ga at 2.81 Å", "from_the_defect_Å": 2.77, "in_the_perfect_film": "O at 2.11, 2.12, 2.20, 2.23, 2.32 and 2.47 Å; nearest metal Ga at 3.23 Å", "moved_from_there_Å": 0.34, "spin_in_s,_p_and_d": {"r²SCAN": "0.082 0.059 0.014", "LAK": "0.085 0.065 0.012", "HSE06": "0.095 0.061 0.016"}, "isotropic_coupling_MHz": {"r²SCAN": 2530, "LAK": 2413, "HSE06": 2667}, "principal_values_MHz": {"r²SCAN": [2458, 2464, 2669], "LAK": [2336, 2341, 2562], "HSE06": [2588, 2594, 2817]}}, {"nucleus": "⁶⁹Ga of atom 61", "neighbours": "O at 1.81, 1.83 and 1.84 Å; nearest metal In at 2.81 Å", "from_the_defect_Å": 2.96, "in_the_perfect_film": "O at 1.82, 1.86, 1.88 and 1.88 Å; nearest metal Ga at 2.98 Å", "moved_from_there_Å": 1.14, "spin_in_s,_p_and_d": {"r²SCAN": "0.050 0.078 0.020", "LAK": "0.052 0.081 0.019", "HSE06": "0.050 0.081 0.021"}, "isotropic_coupling_MHz": {"r²SCAN": 953, "LAK": 976, "HSE06": 934}, "principal_values_MHz": {"r²SCAN": [894, 896, 1069], "LAK": [911, 913, 1103], "HSE06": [873, 875, 1053]}}, {"nucleus": "¹⁷O of atom 83", "neighbours_(and_how_many_O_each_metal_has)": "Ga at 1.84 Å (3 O), Ga at 1.94 Å (5 O), Ga at 2.04 Å (5 O)", "from_the_defect_Å": 3.88, "in_the_perfect_film": "Ga at 1.86 Å (5 O), Ga at 1.88 Å (4 O), In at 2.20 Å (6 O)", "moved_from_there_Å": 0.7, "spin_in_s,_p_and_d": {"r²SCAN": "0.007 0.083 0.000", "LAK": "0.008 0.084 0.000", "HSE06": "0.008 0.079 0.000"}, "isotropic_coupling_MHz": {"r²SCAN": -66, "LAK": -70, "HSE06": -64}, "principal_values_MHz": {"r²SCAN": [-49, -49, -100], "LAK": [-54, -54, -103], "HSE06": [-47, -48, -97]}}, {"nucleus": "¹⁷O of atom 152", "neighbours_(and_how_many_O_each_metal_has)": "Ga at 2.03 Å (5 O), Ga at 2.07 Å (4 O), In at 2.13 Å (5 O), In at 2.24 Å (4 O)", "from_the_defect_Å": 2.48, "in_the_perfect_film": "In at 2.06 Å (5 O), Ga at 2.06 Å (5 O), Ga at 2.07 Å (5 O), In at 2.23 Å (6 O)", "moved_from_there_Å": 0.18, "spin_in_s,_p_and_d": {"r²SCAN": "0.006 0.046 0.000", "LAK": "0.006 0.048 0.000", "HSE06": "0.006 0.047 0.000"}, "isotropic_coupling_MHz": {"r²SCAN": -51.4, "LAK": -52.3, "HSE06": -52.6}, "principal_values_MHz": {"r²SCAN": [-42.2, -42.4, -69.6], "LAK": [-43.3, -43.8, -69.8], "HSE06": [-43.0, -43.1, -71.6]}}, {"nucleus": "¹¹⁵In of atom 19", "neighbours": "O at 2.10, 2.13, 2.15, 2.15 and 2.23 Å; nearest metal Ga at 3.18 Å", "from_the_defect_Å": 3.82, "in_the_perfect_film": "O at 2.10, 2.12, 2.15, 2.16 and 2.17 Å; nearest metal Ga at 3.17 Å", "moved_from_there_Å": 0.36, "spin_in_s,_p_and_d": {"r²SCAN": "0.003 0.002 0.001", "LAK": "0.003 0.002 0.001", "HSE06": "0.003 0.002 0.001"}, "isotropic_coupling_MHz": {"r²SCAN": 97, "LAK": 79, "HSE06": 77}, "principal_values_MHz": {"r²SCAN": [94, 95, 102], "LAK": [76, 77, 84], "HSE06": [74, 75, 82]}}, {"nucleus": "¹¹⁵In of atom 5", "neighbours": "O at 2.05, 2.12, 2.13, 2.13 and 2.32 Å; nearest metal In at 3.35 Å", "from_the_defect_Å": 3.89, "in_the_perfect_film": "O at 2.06, 2.06, 2.11, 2.14 and 2.34 Å; nearest metal In at 3.34 Å", "moved_from_there_Å": 0.07, "spin_in_s,_p_and_d": {"r²SCAN": "0.003 0.002 0.000", "LAK": "0.002 0.002 0.000", "HSE06": "0.003 0.002 0.000"}, "isotropic_coupling_MHz": {"r²SCAN": 83.0, "LAK": 66.1, "HSE06": 69.5}, "principal_values_MHz": {"r²SCAN": [80.9, 81.1, 87.1], "LAK": [64.0, 64.1, 70.1], "HSE06": [67.4, 67.5, 73.7]}}], "ESR_pattern's_standard_deviation_mT": {"whole": {"r²SCAN": 263.0, "LAK": 251.1, "HSE06": 276.6}, "without_the_nucleus_that_adds_most": {"r²SCAN": 40.6, "LAK": 40.7, "HSE06": 39.1}}, "run_times": ["r²SCAN single point with spin, and hyperfine couplings, in VASP (180 atoms): 1,544 s on 16 vCPUs (AMD EPYC).", "LAK single point with spin, and hyperfine couplings, in VASP (180 atoms): 2,744 s on 16 vCPUs (AMD EPYC).", "HSE06 single point with spin, and hyperfine couplings, in VASP (180 atoms): 3,979 s on 32 vCPUs (Intel Xeon)."]}